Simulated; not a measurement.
{"formula": "CuInGeSe4", "space_group": "I-4", "property": "doping limits", "method": {"name": "r²SCAN+rVV10 supercells of the charged native defects, at one k-point, corrected for their size, and set against HSE06's band edges", "program": "VASP 6.6.1, with our DFT code for the band edges and the permittivity, and pydefect 0.10.1 for the correction", "known_error": "Where two crystals' limits differed by 0.75 eV or more, the one with the lower value had reached the higher measured carrier density in 26 of 26 p-type pairs, mostly against three oxides, and 36 of 47 n-type ones, and in wide gaps the limits can be too hopeful by 0.7 eV or more."}, "notes": ["The limits are from vacancies of Cu, In, Ge and Se; interstitial Cu, In, Ge and Se; the antisites Se on Cu, Se on Ge, Se on In, Cu on Se, Ge on Cu, Ge on In, In on Se, In on Cu, Cu on Ge, Cu on In, Ge on Se and In on Ge. Net charges are in brackets, with any spin. With its electrons paired, each is taken at its usual charges, or, if it has none, at growing charges of both signs, up to one that is too great for it, and beyond 4 only as far as its ions' full charges lead. Unpaired electrons are tried where one of those states has a level for them. A listed state needn't be the defect's stable one anywhere in the gap, and at a high charge may include carriers that the host traps beside it. The supercell has 56 atoms, and its images lie 11.5 Å apart. There, at one mean-value k-point, away from Γ, VASP relaxed 73 defect structures with PBEsol, and then, with r²SCAN+rVV10, each defect's best at each charge that it held. A relaxation stops, often at its first step in the second functional, once it is predicted to gain under 4 meV more in the first or 8 meV in the second, and that gain is counted. One that runs out of steps may have up to 50 meV left. The size correction (after Kumagai and Oba) uses a static permittivity of 10.7 to 11.8 by axis.", "A limit is the Fermi level at which the first of these native defects costs nothing, and says nothing of whether a dopant dissolves or is shallow.", "The remaining notes are on the crystal's structure and ground state.", "r²SCAN+rVV10 puts Cu's and Ag's filled d levels too high, so such a compound's gap is typically 0.6 to 1.1 eV too narrow, and can close."], "caution": "Some of these results are doubtful; see the notes after them.", "values": {"host_band_gap_eV": 1.74, "p_type_limit_above_valence_band_eV": 0.22, "n_type_limit_below_conduction_band_eV": 0.7, "growth_for_these_limits": "the best for each doping"}, "structure": {"cell": {"a": 5.744, "c": 10.655}, "sites": [["Cu", "2a", 0, 0, 0], ["In", "2b", 0, 0, 0.5], ["Ge", "2c", 0, 0.5, 0.25], ["Se", "8g", 0.2372, 0.232, 0.137]], "relaxed_in": "r²SCAN+rVV10", "starting_structure": "a calculated one from the Materials Project"}, "ground_state": {"method": "r²SCAN+rVV10", "program": "our DFT code", "energy_above_hull_meV_per_atom": 0, "magnetic_order": "none"}, "notes_on_the_results": {"notes": ["Aligned by the mean electrostatic potential, HSE06's valence-band top lies 0.46 eV below r²SCAN+rVV10's, and its conduction-band bottom 0.23 eV above r²SCAN+rVV10's, whose gap is 1.05 eV with the supercell's settings. The chemical potentials are bounded by the crystal's competing phases, calculated in our DFT code with r²SCAN+rVV10 at 0 K. Any lower form of its own formula is ignored.", "p-type limit: 0.22 eV, counted from the valence-band top into the gap. With the Fermi level there, interstitial Cu (+) and Ge on In (+) cost nothing. By HSE06's edges that is too near the edge to tell whether p-type doping is hindered. This is in the growth that favours p-type doping most, with chemical potentials, counted from the elements at 0 K, of −0.53 eV for Cu, −1.68 eV for In, −0.90 eV for Ge and 0.00 eV for Se, in equilibrium with elemental Se, solid CuIn₅Se₈ (structure by analogy) and solid InGeSe₃ from OQMD. The limit depends on how stable solid InGeSe₃ really is, for which only a predicted structure was used.", "In that growth, with the Fermi level at the valence-band top, the formation energies, in the order in which the donors would pin it, are −0.22 eV for interstitial Cu (+), −0.21 eV for Ge on In (+), −0.30 eV for In on Cu (2+), 0.39 eV for interstitial In (3+), 0.50 eV for Ge on Cu (3+), 1.52 eV for interstitial Ge (4+), 0.78 eV for Ge on Cu (2+, spin 1/2), 1.31 eV for interstitial Ge (3+, spin 1/2), 1.67 eV for Se on Cu (3+), 1.12 eV for interstitial Ge (2+), 1.22 eV for interstitial In (2+, spin 1/2), 1.59 eV for the Se vacancy (2+), 0.87 eV for Se on In (+), 1.04 eV for Se on Cu (+), 3.13 eV for In on Se (3+), 1.13 eV for Ge on Cu (+), 2.64 eV for In on Se (2+, spin 1/2), 2.04 eV for interstitial In (+), 2.18 eV for Cu on Se (+), 2.29 eV for the Se vacancy (+, spin 1/2), 2.30 eV for interstitial Ge (+, spin 1/2) and 2.42 eV for In on Se (+). Where a defect costs more at a greater charge, by these energies it never takes that charge with the Fermi level in the gap. Interstitial Cu (+) has 4 Se at 2.42 Å.", "n-type limit: 0.70 eV, counted from the conduction-band bottom into the gap. With the Fermi level there, the Cu vacancy (−) costs nothing. This is in the growth that favours n-type doping most, with chemical potentials, counted from the elements at 0 K, of −0.38 eV for Cu, −1.47 eV for In, −0.66 eV for Ge and −0.15 eV for Se, in equilibrium with solid Cu₃GeSe₄ from OQMD, solid CuIn₅Se₈ (structure by analogy) and solid InGeSe₃ from OQMD. The limit depends on how stable solid Cu₃GeSe₄, solid CuIn₅Se₈ and solid InGeSe₃ really are, for which only a predicted structure was used.", "In that growth, with the Fermi level at the conduction-band bottom, the formation energies, in the order in which the acceptors would pin it, are −0.70 eV for the Cu vacancy (−), −0.63 eV for In on Ge (−), −0.82 eV for Cu on In (2−), −0.21 eV for Cu on In (−, spin 1/2), −0.46 eV for In on Ge (3−), −0.27 eV for the In vacancy (3−), −0.09 eV for Cu on Ge (2−, spin 1/2), 0.03 eV for Cu on Ge (3−), 0.57 eV for In on Ge (4−, spin 1/2), 0.88 eV for the Ge vacancy (3−, spin 1/2), 0.62 eV for the In vacancy (2−, spin 1/2), 1.33 eV for the Ge vacancy (4−), 1.11 eV for the Se vacancy (2−), 1.86 eV for Cu on Se (3−), 0.64 eV for Ge on In (−), 1.42 eV for interstitial Se (2−), 2.86 eV for In on Se (3−), 2.09 eV for Ge on Se (2−), 2.66 eV for Cu on Se (2−, spin 1/2), 1.40 eV for the Se vacancy (−, spin 1/2), 2.81 eV for In on Se (2−, spin 1/2), 1.77 eV for interstitial Se (−, spin 1/2), 1.97 eV for Cu on Se (−), 2.10 eV for Ge on Se (−, spin 1/2) and 2.85 eV for In on Se (−). Where a defect costs more at a greater charge, by these energies it never takes that charge with the Fermi level in the gap. Around the Cu vacancy (−), its 4 nearest Se (at first 2.40 Å away) move about 0.15 Å inwards.", "Se on Cu (2+), Se on Ge (2+), Se on Ge (+), Se on In (3+), Se on In (2+), Cu on Se (3+), Cu on Se (2+), In on Se (5+) and In on Se (4+) are left out, since each doesn't hold that charge here, and takes electrons from the valence band or from distant atoms. Whether a defect holds a charge was tested only in PBEsol or r²SCAN, so a state that is left out might be held with the Fermi level between r²SCAN's band edge and HSE06's. The p-type limit lies beyond r²SCAN's own band edge, so such a state could pin the Fermi level sooner. A hole or an electron in a wide orbital that is made of a band's own states is taken to move with that band's edge from r²SCAN to HSE06. The formation energies above include that change, which is 0.92 eV for In on Se (3+), 0.46 eV for In on Se (2+, spin 1/2), 0.46 eV for the In vacancy (2−, spin 1/2), 0.46 eV for Cu on Se (2−, spin 1/2) and 0.23 eV for In on Ge (4−, spin 1/2).", "Another form of this crystal is 2 meV per atom lower, so this one may be unstable to a distortion that this supercell can't hold."]}, "run_times": {"this_property": ["Our DFT code, r²SCAN single point, 2 runs (7 atoms): 8 s (4×4×4 k-mesh) and 12 s (245 k-points) on 4 vCPUs (AMD EPYC).", "Our DFT code, r²SCAN single point with band energies, 3 runs (7 atoms): from 7 s (4×4×4 k-mesh, bands at 3 k-points) to 14 s (4×4×4 k-mesh, bands at 62 k-points) on 4 vCPUs (AMD EPYC), summing to 28 s.", "Our DFT code, HSE06 single point with band energies (7 atoms, 5×5×5 k-mesh, bands at 2 k-points): 84 s on 16 vCPUs (AMD EPYC).", "Our DFT code, r²SCAN DFPT Γ-point phonons, permittivity and Born charges with their ground state (7 atoms, 128 k-points, 9×9×9 k-mesh for the density and further k-points of its own for the field's response): 6.8 min on 4 vCPUs (Intel Xeon 6975P-C).", "pydefect, finite-size charge corrections, 120 runs: 2 to 3 s each on 4 vCPUs, summing to 4.0 min.", "Its runs, timed or not, include those on the perfect crystal, and any on an element, but not those behind its hull of competing phases."]}}